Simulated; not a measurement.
{"formula": "Ce2Th2Te7", "space_group": "Cm", "property": "a calculation that gave no result", "of": {"calculation": "a calculation of field gradients", "settings": {"element": "Th", "spin_orbit": false}}, "method": {"name": "a calculation of field gradients, for the crystal as relaxed in r²SCAN+rVV10", "program": "dft"}, "notes": ["The remaining notes are on the crystal's structure and ground state.", "r²SCAN leaves the 4f electron of trivalent Ce at the Fermi level, which can make an insulator a metal. A partly filled 4f shell has several states in r²SCAN, and a calculation can end in one that is up to 0.1 eV per atom above the lowest.", "r²SCAN+rVV10 can give a metal moments that are too large, or that the real one lacks, and can choose the wrong order."], "caution": "The crystal's structure or ground state is in some doubt; see the notes after the results.", "structure": {"cell": {"a": 18.759, "b": 4.479, "c": 9.913, "beta": 120.29}, "sites": [["Ce", "2a", 0, 0, 0], ["Ce", "2a", 0.4729, 0, 0.4631], ["Th", "2a", 0.2323, 0, 0.4687], ["Th", "2a", 0.73, 0, 0.9177], ["Te", "2a", 0.1236, 0, 0.6377], ["Te", "2a", 0.2191, 0, 0.1378], ["Te", "2a", 0.3401, 0, 0.8531], ["Te", "2a", 0.5443, 0, 0.8338], ["Te", "2a", 0.5944, 0, 0.2927], ["Te", "2a", 0.8642, 0, 0.5472], ["Te", "2a", 0.9099, 0, 0.2057]], "relaxed_in": "r²SCAN+rVV10", "starting_structure": "a calculated one from the Alexandria database"}, "ground_state": {"method": "r²SCAN+rVV10", "program": "dft", "energy_above_hull_meV_per_atom": 13, "magnetic_order": "ferrimagnetic", "kind_of_order_is_decided_in_this_method": false}, "notes_on_the_results": {"notes": ["It was stopped before it finished.", "The remaining notes are on the crystal's structure and ground state.", "The crystal's relaxation began in space group Imm2 with 11 atoms in the primitive cell, and didn't keep that symmetry.", "The magnetic order is undecided, since the lowest states are too close to rank with confidence. Its opposed Ce moments are equal, as in an antiferromagnet, and it counts as ferrimagnetic only because no symmetry relates their sites.", "The ground state's bands, in r²SCAN+rVV10, touch or overlap only slightly, and that functional can close a real gap."]}, "run_times": {"this_calculation": ["r²SCAN+rVV10 single point with electric field gradients, unfinished (22 atoms, 294 k-points, spin-polarised): 5.0 h on 16 vCPUs (Intel Xeon)."]}}